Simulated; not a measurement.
{"material": "Lu₃Si₅ on ZnO(000-1)", "family": "contacts to zinc oxide and gallium oxide", "design": {"semiconductor": "ZnO", "face": "(000-1)", "contact": "Lu3Si5"}, "name": "Lu₃Si₅ on ZnO(000-1)", "semiconductor": "ZnO", "semiconductor_face": "(000-1)", "contact": "Lu3Si5", "contact_structure": "AlB₂ type with ordered vacancies", "contact_space_group": "P-62m", "spin": "none, so any magnetic order is left out", "terminating_element": null, "segregated_element": null, "method": "Periodic cells of alternating semiconductor and contact, each with two interfaces and its own orientation of the contact, which takes the strain. The learned potential PET-MAD chose each cell's endings and arrangement. Our DFT code then relaxed all but the semiconductor's middle in r²SCAN (PAW, 480 eV). That build's own runs of the bulk crystals set its energies and levels against tables of the crystals' lattices, energies of formation and HSE06 band edges. A barrier joins r²SCAN's Fermi level to the bulk's HSE06 band edges through the electrostatic potential in that middle, with spin–orbit coupling in the valence edge. It is the named face's, and the interface energy is the mean of that face's and the opposite one's. The interface energy is against the bulk semiconductor and the strained contact, whose strain energy is the learned potential's, at the chemical potentials given, which are in the middle of any range that is left free, and against the pure element for any added atoms. That with no reservoir has each cell at the potentials that favour it least, of those that the two crystals allow. A relaxation has settled once its forces are under 0.12 eV/Å and the next step promises under 0.03 eV, or once they are under 0.35 eV/Å and two steps have gained under 0.03 eV.", "check_against_measurements": {"summary": "This method failed its comparison with measurements on such contacts. Against published electron barriers of 28 contacts on ZnO and β-Ga₂O₃, it was 0.57 eV off (root mean square), and 0.28 eV too low on average. The difference between two contacts was 0.75 eV off, which is worse than the 0.25 eV of predicting none, as it makes barriers vary with the metal far more than measured ones do. Compounds and interface energies are unchecked. That comparison came before the search was made to favour stoichiometric faces, and a rerun of most of its cases was still worse than predicting none. The calculated gaps of ZnO and β-Ga₂O₃ are only 2.50 and 4.19 eV, against a measured 3.35 (as quoted in Allen's thesis, University of Canterbury, 2008) and 4.88 (as quoted by Mock et al., Physical Review B 96, 245205, 2017), so hole barriers are probably too low. So these values are this method's, and aren't known to be a real contact's.", "properties": {}}, "notes": ["on this polar face the barrier is rough, as the potential's slope in the semiconductor's middle is followed in a straight line to the face", "the 4f electrons of Lu are held in the core, as for a trivalent atom", "every interface is clean and at 0 K; the search lets the outer 3 to 4 Å of each crystal mix, which for a reactive metal can take up most or all of the contact, as that may be only 11 Å thick", "the search is short and can miss the lowest arrangement, and the barriers have no image lowering or band bending", "the k-mesh is shifted to leave out the zone's centre, so states at a band's very edge aren't sampled; a negative barrier means that the Fermi level lies in the band, and its size is rough", "VASP supplied the band edges' small steps from the k-mesh to the true extrema, and the spin–orbit shift", "the search could add or remove outer atoms, so the element that meets the contact needn't be the one that usually ends this face"], "caution": "Some of these results are doubtful; see the notes after them.", "electron_barrier_eV": -0.63, "hole_barrier_eV": 3.13, "hse06_band_gap_eV": 2.5, "interface_energy_J_per_m2": -4.45, "interface_energy_with_no_reservoir_J_per_m2": -1.72, "values_are": "means over the cells", "cells_without_a_result": 0, "barrier_standard_error_eV": 0.27, "barrier_standard_error_is": "from the 0.27 eV by which such a contact's cells usually scatter", "chemical_potentials_against_the_elements_eV": {"Zn": -1.64, "O": -1.64, "Lu": -0.85, "Si": -0.51}, "cells": [{"contact_face": "(0001)", "contact_strains_percent": [0.5, 0.5], "area_angstrom2": 36.3, "formula": "Lu14O37Si15Zn32", "electron_barrier_eV": -0.63, "hole_barrier_eV": 3.13, "interface_energy_J_per_m2": -4.45, "rough_electron_barrier_at_the_opposite_face_eV": null, "depth_of_the_deepest_atom_whose_bonding_differs_from_the_bulks_angstrom": 5.2, "k_mesh": [6, 6, 1], "largest_force_eV_per_angstrom": 0.144, "relaxation_settled": true, "thickest_mixed_layer_angstrom": 1.4, "contact_atoms": 29, "contact_atoms_over_3.6_angstrom_from_the_semiconductors": 16, "structure_from_the_learned_potential": {"lattice_angstrom": [[6.478, 0.0, 0.0], [3.239, 5.61, 0.0], [1.982, 0.322, 38.87]], "species": ["Si", "Si", "Si", "Si", "Si", "Lu", "O", "O", "O", "O", "Lu", "Lu", "Lu", "Lu", "O", "O", "O", "O", "Zn", "Zn", "Zn", "Zn", "Zn", "Zn", "Zn", "Zn", "O", "O", "O", "O", "Zn", "Zn", "Zn", "Zn", "O", "O", "O", "O", "Zn", "Zn", "Zn", "Zn", "O", "O", "O", "O", "Zn", "Zn", "Zn", "Zn", "O", "O", "O", "O", "Zn", "Zn", "Zn", "Zn", "O", "O", "O", "O", "Zn", "Zn", "Zn", "Zn", "O", "O", "O", "O", "Zn", "Zn", "Zn", "Zn", "O", "O", "O", "Lu", "Lu", "Lu", "O", "O", "Si", "Si", "Si", "Si", "Si", "Lu", "Lu", "Lu", "Si", "Si", "Si", "Si", "Si", "Lu", "Lu", "Lu"], "cartesian_positions_angstrom": [[6.168, 5.318, -15.723], [1.175, 3.481, -15.749], [4.374, 1.555, -15.755], [3.514, 3.767, -15.705], [0.234, 1.316, -15.729], [5.578, 3.279, -13.596], [5.577, 4.942, -12.189], [4.128, 2.416, -12.187], [0.563, 2.422, -12.197], [2.354, 5.128, -11.888], [2.346, 1.386, -11.398], [3.945, 4.205, -10.865], [7.228, 4.206, -10.881], [5.589, 1.365, -10.877], [2.348, 3.102, -9.906], [0.865, 0.533, -9.888], [3.836, 0.534, -9.91], [5.606, 3.267, -9.733], [3.607, 0.404, -7.996], [2.137, 2.953, -7.996], [5.324, 3.102, -7.87], [0.603, 0.375, -7.951], [-0.013, -0.002, -5.607], [1.61, 2.801, -5.604], [3.228, 0.002, -5.607], [4.843, 2.801, -5.543], [4.858, 0.93, -4.913], [6.489, 3.752, -4.913], [1.621, 0.941, -4.912], [3.229, 3.751, -4.912], [4.858, 0.935, -2.929], [6.478, 3.74, -2.929], [1.619, 0.935, -2.929], [3.239, 3.74, -2.929], [0.0, 0.0, -2.296], [1.619, 2.805, -2.296], [3.239, 0.0, -2.296], [4.858, 2.805, -2.296], [0.0, 0.0, -0.316], [1.619, 2.805, -0.316], [3.239, 0.0, -0.316], [4.858, 2.805, -0.316], [4.858, 0.935, 0.316], [6.478, 3.74, 0.316], [1.619, 0.935, 0.316], [3.239, 3.74, 0.316], [4.858, 0.935, 2.296], [6.478, 3.74, 2.296], [1.619, 0.935, 2.296], [3.239, 3.74, 2.296], [0.0, 0.0, 2.929], [1.619, 2.805, 2.929], [3.239, 0.0, 2.929], [4.858, 2.805, 2.929], [-0.011, -0.003, 4.888], [1.608, 2.784, 4.894], [3.242, -0.001, 4.894], [4.871, 2.814, 4.887], [4.857, 0.947, 5.557], [6.485, 3.745, 5.56], [1.613, 0.915, 5.554], [3.234, 3.732, 5.521], [4.87, 0.998, 7.504], [3.223, 3.705, 7.458], [6.505, 3.759, 7.525], [1.59, 0.862, 7.51], [1.605, 2.744, 8.125], [3.248, 0.003, 8.196], [9.679, 5.573, 8.161], [4.882, 2.882, 8.19], [9.141, 5.15, 10.006], [3.582, 0.531, 10.054], [1.942, 2.549, 10.053], [4.473, 2.82, 10.107], [7.126, 1.716, 11.387], [4.986, 3.54, 11.885], [3.271, 0.04, 11.936], [7.194, 3.658, 12.52], [1.263, 0.076, 12.667], [4.417, 1.658, 12.841], [8.84, 5.182, 13.289], [2.422, 2.376, 13.371], [8.744, 5.278, 15.012], [2.264, 2.253, 15.058], [4.912, 3.801, 15.093], [6.368, 1.924, 15.094], [3.158, 0.021, 15.216], [1.023, 0.067, 17.086], [7.396, 3.742, 17.061], [4.203, 1.948, 17.104], [9.406, 4.133, 19.044], [2.063, 1.898, 19.061], [3.58, 0.039, 19.122], [6.165, 1.551, 19.091], [5.302, 3.793, 19.084], [1.009, 0.035, 21.082], [7.457, 3.704, 21.075], [4.208, 1.978, 21.09]]}, "structure_relaxed_in_r2scan": {"lattice_angstrom": [[6.478, 0.0, 0.0], [3.239, 5.61, 0.0], [1.841, 0.685, 38.901]], "species": ["Si", "Si", "Si", "Si", "Si", "Lu", "O", "O", "O", "O", "Lu", "Lu", "Lu", "Lu", "O", "O", "O", "O", "Zn", "Zn", "Zn", "Zn", "Zn", "Zn", "Zn", "Zn", "O", "O", "O", "O", "Zn", "Zn", "Zn", "Zn", "O", "O", "O", "O", "Zn", "Zn", "Zn", "Zn", "O", "O", "O", "O", "Zn", "Zn", "Zn", "Zn", "O", "O", "O", "O", "Zn", "Zn", "Zn", "Zn", "O", "O", "O", "O", "Zn", "Zn", "Zn", "Zn", "O", "O", "O", "O", "Zn", "Zn", "Zn", "Zn", "O", "O", "O", "Lu", "Lu", "Lu", "O", "O", "Si", "Si", "Si", "Si", "Si", "Lu", "Lu", "Lu", "Si", "Si", "Si", "Si", "Si", "Lu", "Lu", "Lu"], "cartesian_positions_angstrom": [[6.303, 5.323, -15.768], [1.24, 3.495, -15.724], [4.465, 1.536, -15.675], [3.555, 3.649, -15.754], [0.321, 1.341, -15.65], [5.635, 3.364, -13.455], [5.64, 5.046, -12.136], [4.209, 2.553, -12.095], [0.61, 2.551, -12.124], [2.44, 5.282, -11.781], [2.407, 1.513, -11.369], [4.016, 4.339, -10.783], [7.306, 4.347, -10.854], [5.656, 1.503, -10.769], [2.403, 3.216, -9.903], [0.962, 0.681, -9.877], [3.876, 0.665, -9.897], [5.691, 3.421, -9.7], [3.484, 0.434, -8.02], [2.024, 2.94, -8.033], [5.71, 3.43, -7.774], [0.78, 0.555, -7.889], [0.002, -0.005, -5.628], [1.612, 2.795, -5.583], [3.232, -0.015, -5.587], [4.86, 2.798, -5.597], [4.86, 0.928, -4.913], [6.505, 3.748, -4.873], [1.632, 0.936, -4.888], [3.238, 3.74, -4.912], [4.858, 0.935, -2.929], [6.478, 3.74, -2.929], [1.619, 0.935, -2.929], [3.239, 3.74, -2.929], [0.0, 0.0, -2.296], [1.619, 2.805, -2.296], [3.239, 0.0, -2.296], [4.858, 2.805, -2.296], [0.0, 0.0, -0.316], [1.619, 2.805, -0.316], [3.239, 0.0, -0.316], [4.858, 2.805, -0.316], [4.858, 0.935, 0.316], [6.478, 3.74, 0.316], [1.619, 0.935, 0.316], [3.239, 3.74, 0.316], [4.858, 0.935, 2.296], [6.478, 3.74, 2.296], [1.619, 0.935, 2.296], [3.239, 3.74, 2.296], [0.0, 0.0, 2.929], [1.619, 2.805, 2.929], [3.239, 0.0, 2.929], [4.858, 2.805, 2.929], [-0.003, -0.0, 4.902], [1.61, 2.786, 4.896], [3.253, 0.002, 4.898], [4.89, 2.811, 4.894], [4.862, 0.948, 5.563], [6.495, 3.75, 5.562], [1.625, 0.919, 5.544], [3.242, 3.722, 5.493], [4.867, 0.99, 7.532], [3.242, 3.671, 7.434], [6.519, 3.776, 7.548], [1.618, 0.873, 7.515], [1.61, 2.752, 8.131], [3.241, 0.009, 8.23], [9.704, 5.552, 8.064], [4.903, 2.875, 8.161], [9.191, 5.105, 9.898], [3.798, 0.541, 10.107], [2.025, 2.529, 10.068], [4.418, 2.9, 10.103], [7.273, 1.782, 11.374], [5.056, 3.469, 11.907], [3.234, 0.017, 11.987], [7.2, 3.634, 12.551], [1.182, -0.09, 12.433], [4.367, 1.624, 12.816], [8.829, 5.301, 13.349], [2.485, 2.521, 13.384], [8.846, 5.43, 15.062], [2.222, 2.446, 15.048], [4.993, 4.161, 15.078], [6.324, 2.172, 15.101], [3.26, 0.321, 15.331], [1.071, 0.41, 17.146], [7.392, 4.007, 17.099], [4.184, 2.338, 17.151], [9.418, 4.455, 19.087], [2.074, 2.233, 19.12], [3.596, 0.381, 19.207], [6.155, 1.919, 19.161], [5.294, 4.152, 19.125], [1.004, 0.399, 21.153], [7.419, 4.006, 21.144], [4.148, 2.386, 21.132]]}}], "notes_on_the_results": {"known_limit": "This design's search didn't favour stoichiometric faces.", "why_null": "Values of rough_electron_barrier_at_the_opposite_face_eV that aren't known to be sound are left out.", "notes": ["in cell 1 one or more of the contact's atoms have at least four O neighbours, as in their oxide, which the mixed layer's thickness can miss; the barrier is that of this reacted interface", "in cell 1 the two interfaces together hold much more O than the semiconductor's formula gives, as the search could add and remove atoms; a real contact with less O to draw on could have another barrier", "at electron barriers under 0.37 eV the Fermi level is inside r²SCAN's own conduction band, whose electrons may hold the barrier up", "a negative interface energy may mean that the two crystals gain by reacting, or may come from where a free chemical potential was put in its range. The barrier is that of the arrangements found, and another search could give a different one", "the search could add or remove atoms at the chemical potentials given, as if from a reservoir, and the interface energy includes what that gained; had the two crystals been their only source, with pure elements left over, the same cells would give −1.72 J/m², or less if those elements reacted in turn", "the bulk lattices, and any relaxation that isn't's, with its printed forces, are from older builds, which hold a lanthanide's 4f shell in the core by other PAW files: pslibrary's, with an added f projector"]}, "run_times": ["structure search with the learned potential PET-MAD (98 atoms): 481 s on 16 vCPUs (AMD EPYC).", "r²SCAN relaxation in our DFT code (98 atoms): 363 s on 16 vCPUs (AMD EPYC).", "r²SCAN single point of a contact's cell in our DFT code (98 atoms): 386 s on 16 vCPUs (Intel Xeon).", "r²SCAN single point of the bulk semiconductor in our DFT code (4 atoms): 3 s on 16 vCPUs (AMD EPYC).", "r²SCAN single points of the bulk references in our DFT code, 5 runs (2 to 8 atoms): 3 to 15 s each on 8 vCPUs (AMD EPYC, Intel Xeon).", "r²SCAN single points of the bulk references in our DFT code (2 atoms): 5 s on 16 vCPUs (AMD EPYC)."]}